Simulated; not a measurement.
{"formula": "C4H6O3", "space_group": "P2_1/c", "property": "relaxed structure and formation energy", "method": {"name": "r²SCAN+rVV10", "program": "dft", "known_error": "On molecular and organic crystals with hydrogen in our tests, none with a Hubbard U, it put 14 formation energies 0.1 eV per atom below their measured enthalpies, and made volumes 5% too small, on average. Its competing phases and elements may have used any of our builds. Put on one zero, their energies agreed within 0.13 meV per atom in nine of ten, but about one magnetic run in fifty ended in another state."}, "notes": ["The hull is built from a list of measured and predicted phases of these elements, in the same method. Most of those were relaxed by a learned potential and then loosely by DFT, which in a few left the potential's cell as it was.", "The formation energy leaves out zero-point energy, which matters with so much hydrogen.", "The cohesive energy is relative to free atoms, and not to free molecules.", "An organic compound can lie far above the hull and still keep, since its bonds change only over high barriers.", "The groups are judged by their atoms' distances, and leave out bonds to metals.", "A label such as C1 counts that element's sites, in the structure's order.", "The formation energy is relative to graphite, H₂ molecules and O₂ molecules.", "In a crystal of molecules, the gap in r²SCAN+rVV10 was typically 35 to 45% narrower than by G₀W₀ in our tests."], "values": {"formation_energy_eV_per_atom": -0.512, "energy_above_hull_meV_per_atom": 227, "cohesive_energy_eV_per_atom": 4.62, "band_gap_eV": 5.06, "gap_is_direct": false, "least_direct_gap_eV": 5.09, "density_g_per_cm3": 1.58, "volume_Å3_per_atom": 8.27, "magnetic_order": "none", "covalent_groups_of_non_metals_per_formula_unit": {"C4H6O3": 1}, "dimensions_of_bonding": 0, "is_polar": false, "nearest_neighbours_Å": {"H–O": 0.98, "C–H": 1.08, "C–O": 1.23}, "neighbours": {"C1": "2 O at 1.23 and 1.31 Å (124° apart) and 1 C at 1.48 Å", "C2 and C3": "2 H at 1.08 Å (116 to 117° apart) and 2 C at 1.49 to 1.52 Å (C–C–C 60 to 61°)", "C4": "1 O at 1.40 Å and 3 C (1 at 1.48, 1 at 1.51 and 1 at 1.52 Å)", "H1": "1 O at 1.01 Å, facing 1 O at 1.58 Å (O–H···O 178°)", "H2, H3, H4 and H5": "1 C at 1.08 Å", "H6": "1 O at 0.98 Å, facing 1 O at 1.85 Å (O–H···O 158°)", "O1": "1 C at 1.23 Å", "O2 and O3": "1 H at 0.98 to 1.01 Å and 1 C at 1.31 to 1.40 Å"}, "lowest_mixture_of_other_formulas": [{"formula": "H2O", "space_group": "R-3", "share_of_atoms": 0.692, "formation_energy_eV_per_atom": -1.067, "structure_is_from": "the Materials Project"}, {"formula": "C", "share_of_atoms": 0.308}], "energy_above_that_mixture_meV_per_atom": 227}, "measured": ["Measured at 200 K: a = 9.031 Å, b = 4.725 Å, c = 12.034 Å and β = 116.12° (Acta Crystallographica E, 2007; COD 2215003). The relaxed volume is 6.7% smaller. In the measured cell, the relaxed fractional coordinates put every atom but H within 0.11 Å of its measured place, and every H within 0.45 Å. A measured place of H is often rough, above all where it was found with X-rays, which hardly see H and put it too near the atom that it is bonded to.", "Measured: volume 8.72 Å³/atom (110 K, diffraction).", "Measured: volume 8.87 Å³/atom (200 K, diffraction)."], "structure": {"cell": {"a": 8.916, "b": 4.585, "c": 11.504, "beta": 113.88}, "sites": [["C", "4e", 0.1727, 0.0906, 0.1573], ["C", "4e", 0.2615, 0.1599, 0.3951], ["C", "4e", 0.2947, 0.0591, 0.8454], ["C", "4e", 0.3069, 0.1601, 0.2814], ["H", "4e", 0.1143, 0.6326, 0.5053], ["H", "4e", 0.1355, 0.1064, 0.3764], ["H", "4e", 0.191, 0.5798, 0.294], ["H", "4e", 0.3545, 0.0714, 0.4815], ["H", "4e", 0.4107, 0.5487, 0.3976], ["H", "4e", 0.5172, 0.2121, 0.2753], ["O", "4e", 0.0347, 0.1981, 0.1247], ["O", "4e", 0.2124, 0.5969, 0.5884], ["O", "4e", 0.4623, 0.0555, 0.3012]], "relaxed_in": "r²SCAN+rVV10", "before_relaxation": {"source": "a measured one from the Crystallography Open Database", "space_group": "P2_1/c", "cell": {"a": 9.031, "b": 4.725, "c": 12.034, "beta": 116.12}, "sites": [["C", "4e", 0.1748, 0.0964, 0.1565], ["C", "4e", 0.2623, 0.1628, 0.3868], ["C", "4e", 0.2938, 0.0619, 0.8403], ["C", "4e", 0.3082, 0.1673, 0.2803], ["H", "4e", 0.1327, 0.6028, 0.5227], ["H", "4e", 0.1469, 0.1159, 0.3681], ["H", "4e", 0.1979, 0.5615, 0.2931], ["H", "4e", 0.346, 0.0943, 0.4679], ["H", "4e", 0.397, 0.5399, 0.3929], ["H", "4e", 0.4942, 0.1351, 0.2526], ["O", "4e", 0.0347, 0.1966, 0.1231], ["O", "4e", 0.2148, 0.5745, 0.591], ["O", "4e", 0.4654, 0.0671, 0.3046]]}}, "notes_on_the_results": {"notes": ["DFT reaches this structure both by itself and after a learned potential has taken the relaxation's first steps. No distortion of lower symmetry was looked for, except any that an order of spins or orbitals brings, so the crystal may be unstable against one.", "Its volume ends 7% smaller than in the measured structure from which it began. The calculation leaves out thermal and zero-point expansion.", "The strongest bonds, judged by their lengths, form separate C₄H₆O₃ groups, and the shortest contact between those is H–O at 1.58 Å. Between atoms other than H it is O–O at 2.59 Å.", "Another structure of this formula, a measured one (COD 1513282) in space group P2_1/c too, made of separate C₄H₆O₃ molecules whose atoms are bonded differently, lies 18 meV per atom below the crystal. That structure has a formation energy of −0.529 eV per atom and 8.0 Å³ per atom, and is listed with 52 atoms in its primitive cell. On its own mesh of k-points, that structure's gap is 6.5 eV in r²SCAN+rVV10.", "The relaxed crystal is itself among the listed phases.", "No moments survive from a start with parallel spins.", "The band gap is indirect, from a point near k = (0, 0.45, 0) to Γ. The least direct gap lies at Γ. Here k is in the reciprocal axes of the conventional cell."]}, "run_times": {"relaxation_and_ground_state": ["The learned potential PET-MAD, first guess at the structure, which DFT may not use (52 atoms): 25 s on 4 vCPUs (Intel Xeon).", "r²SCAN+rVV10 single point, 2 runs (52 atoms, 24 k-points, spin-polarised): 10 to 11 s each on 16 vCPUs (AMD EPYC).", "r²SCAN+rVV10 relaxation, 4 runs (52 atoms): from 6 s (18 k-points, 5 steps) to 23 s (96 k-points, 2 steps) on 16 vCPUs (AMD EPYC), summing to 64 s.", "r²SCAN+rVV10 single point with band energies, 3 runs (52 atoms, 30 k-points): from 6 s (bands at 8 k-points) to 17 s (bands at 72 k-points) on 16 vCPUs (AMD EPYC), summing to 31 s.", "Together these used 33 vCPU-minutes."]}}